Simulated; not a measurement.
{"formula": "Ag(NO3)2", "space_group": "C2/c", "property": "electric field gradients and quadrupole couplings", "method": {"name": "r²SCAN+rVV10", "program": "dft", "known_error": "In our tests on 74 crystals, none a known magnet or with a U, 83 quadrupole couplings lay typically 10% from the measured ones, but small ones can be far off, and in four salts with nearly degenerate d orbitals Fe's Mössbauer splittings were mostly 1.6 to 3 times too large."}, "notes": ["The gradients are for atoms at rest. Vzz is the tensor's principal value of largest size. A coupling is the size of eQVzz/h, for the isotope's tabulated quadrupole moment Q (Stone, IAEA, INDC(NDS)-0833, 2021). A site's number counts its element's sites in the structure's order.", "The gradients are those of the magnetic state, whose order, uneven filling of the orbitals or slight distortion can give a site a gradient or an asymmetry that the structure's symmetry forbids. Where it makes a site's atoms differ, the largest is given. An NQR line leaves out the hyperfine field of that order, which would split it.", "The remaining notes are on the crystal's structure and ground state.", "A non-collinear magnetic order, of which none was calculated, may be lower.", "Without a U, the gap in r²SCAN+rVV10 of a compound with moments on an open d shell can be several times too narrow.", "r²SCAN+rVV10 can choose the wrong magnetic order, or give one to a crystal that really has none."], "caution": "Some of these results are doubtful; see the notes after them.", "values": {"sites": {"Ag": {"Vzz_1e21_V_per_m2": -6.4, "asymmetry": 0.01}, "N": {"Vzz_1e21_V_per_m2": 1.05, "asymmetry": 0.72, "Vzz_axis": "at 83° to its shortest bond (to O)", "isotope": "14N", "quadrupole_coupling_size_MHz": 0.521, "highest_NQR_line_MHz": 0.484}, "O1": {"Vzz_1e21_V_per_m2": 21.0, "asymmetry": 0.16, "isotope": "17O", "quadrupole_coupling_size_MHz": 13.0, "highest_NQR_line_MHz": 3.87}, "O2": {"Vzz_1e21_V_per_m2": -21.0, "asymmetry": 0.83, "isotope": "17O", "quadrupole_coupling_size_MHz": 13.0, "highest_NQR_line_MHz": 3.53}, "O3": {"Vzz_1e21_V_per_m2": 21.3, "asymmetry": 0.47, "isotope": "17O", "quadrupole_coupling_size_MHz": 13.2, "highest_NQR_line_MHz": 3.8}}}, "structure": {"cell": {"a": 8.279, "b": 9.443, "c": 7.256, "beta": 120.66}, "sites": [["Ag", "4e", 0, 0.0916, 0.25], ["N", "8f", 0.2396, 0.3442, 0.2069], ["O", "8f", 0.1246, 0.0755, 0.6604], ["O", "8f", 0.1449, 0.3715, 0.0185], ["O", "8f", 0.2212, 0.237, 0.2975]], "relaxed_in": "r²SCAN+rVV10", "starting_structure": "a calculated one from the Alexandria database"}, "ground_state": {"method": "r²SCAN+rVV10", "program": "dft", "energy_above_hull_meV_per_atom": 52, "magnetic_order": "antiferromagnetic"}, "notes_on_the_results": {"notes": ["By Löwdin's projections, N's p orbital along the axis of Vzz holds 0.98 electrons, and the two across it 1.06 each on average. These counts move charge from anions to cations, so they compare only between sites with like neighbours, and to about 0.03 electron. In our tests an imbalance of under 0.2 electron followed the gradient poorly.", "Where the asymmetry is near 1, Vzz's sign and axis say little.", "The remaining notes are on the crystal's structure and ground state.", "The crystal's strongest bonds, judged by their lengths, formed layers before its relaxation, and now form a three-dimensional network.", "The crystal lies 52 meV per atom above another structure of this formula, one built by analogy with a form of PdN₂O₆, in space group P2_1/c."]}, "run_times": {"this_property": ["r²SCAN+rVV10 single point with electric field gradients (36 atoms, 90 k-points, spin-polarised): 45 s on 16 vCPUs (AMD EPYC).", "r²SCAN+rVV10 single point (36 atoms, 90 k-points, spin-polarised): 69 s on 16 vCPUs (AMD EPYC).", "Together these used 30 vCPU-minutes."]}}